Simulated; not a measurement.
{"property": "migration barrier of a dopant or an impurity", "host": "Al2O3", "host_structure": "corundum", "guest": "N", "defect": "interstitial N", "charge": 3, "unpaired_electrons": 0, "choice_of_charge": "A rough first look in r²SCAN tried the charges +3, +1, −1 and −3. This one was taken as the lowest of those over part of the gap. It needn't be the stable one at a given Fermi level.", "definition": "The highest point of the lowest path that was found on which the guest can travel without end in at least one direction, counted from the defect's lowest form (a form is a relaxed local minimum), at a fixed charge and spin. As for diffusion in equilibrium, the path needn't pass through that form, though a guest that starts there has to get out of it first. The guest may take a host atom's site while that atom stays beside it (within 3.3 Å for the lowest form, unless the path has a lower one, and about 4.7 Å on the way, or 0.3 Å more in the larger cell). It leaves out the energy to form the defect, and any trapping at others.", "method": "Plane-wave PAW DFT in our DFT code, on the host's r²SCAN lattice, with the supercell fixed and all atoms free. Forms were relaxed from many starts and joined by climbing-image elastic bands, in r²SCAN at 420 eV, in 80 sites with one mean-value k-point. The search then went on from its low forms and hops in 270 sites with the Γ point. In all it took 156 relaxations and 147 bands in r²SCAN. r²SCAN's barrier is from single points on the deciding structures, at 520 eV with one mean-value k-point. HSE06's adds to each of those the change from r²SCAN to HSE06 in the 80-site cell, where both relaxed the forms and the bands. HSE06 had no search of its own. The barrier has no spin polarisation. Single points at 420 eV, with the searches' k-points, then tested the lowest form and the highest saddle against r²SCAN's triplet and, if that lay under 2.5 eV above, against a start with opposite spins. Warnings about magnetism can come from those. A charged cell has a uniform background, and no correction, which would nearly cancel in a barrier. There is no zero-point, thermal, spin–orbit or added dispersion term.", "known_errors": "Against measured barriers of interstitials, r²SCAN missed 13 in covalent semiconductors, mostly silicon, by 0.11 eV on average (at worst 0.75 too low); 5 of H, Li and He in TiO₂, SnO₂ and In₂O₃ by 0.42 eV on average (at worst 1.15 too low); and 10 loosely measured ones, most in nitrides, by 0.43 eV on average (at worst 1.15 too low). HSE06 did about as well. None was of a halogen or in HfO₂, ZrO₂ or Al₂O₃, and a measured barrier can include trapping or be along a harder direction. The search can miss a lower form or path. A second one, with other random starts and twice the effort, moved 3 of 97 barriers by over 0.1 eV. VASP, on the same structures, came within 0.02 eV of 18 r²SCAN barriers of closed-shell defects in hosts with a gap, on average, and 0.11 at worst.", "doubts": ["Some of these results are doubtful; see the notes after them."], "migration_barrier_eV": {"r2SCAN": 3.13, "HSE06": 3.31}, "r2SCAN_barrier_is_for_travel": "in all three dimensions", "directions": {"about": "These are r²SCAN's as relaxed, and those by extent count from form A. Directions and planes are in the conventional cell, and stand for their equivalents, which together may span more dimensions than one path does. All but the lowest had a lighter search, and so are upper bounds.", "r2SCAN_barriers_by_extent_of_travel_eV": {"in all three dimensions": 3.13}}, "path": {"about": "Structures and energies here are r²SCAN's as relaxed, before the final single points, and energies count from form A. A letter stands for all of a form's copies by symmetry, and a hop may be taken either way. Up to five of the lowest forms are listed, with those on the path. Other atoms than those named may lie well off their sites.", "forms": {"A": {"r2SCAN_energy_eV": 0.0, "is": "N 0.9 Å from a site of Al, with a displaced Al atom 2.0 Å from it. Nearest to the guest are 3 O at 1.42 Å and 1 Al at 2.04 Å."}, "B": {"r2SCAN_energy_eV": 0.22, "is": "N 0.8 Å from a site of Al, with a displaced Al atom 2.2 Å from it. Nearest to the guest are 3 O at 1.43 Å."}, "C": {"r2SCAN_energy_eV": 1.3, "is": "N 0.8 Å from a site of Al, with a displaced Al atom 1.9 Å from it. Nearest to the guest are 3 O at 1.36 to 1.45 Å and 1 Al at 1.89 Å."}, "D": {"r2SCAN_energy_eV": 1.49, "is": "N between the sites. Nearest to the guest are 3 O at 1.41 to 1.46 Å."}, "E": {"r2SCAN_energy_eV": 1.68, "is": "N 0.8 Å from a site of Al, with a displaced Al atom 2.0 Å from it. Nearest to the guest are 3 O at 1.35 to 1.51 Å and 1 Al at 1.98 Å."}, "F": {"r2SCAN_energy_eV": 2.62, "is": "N between the sites. Nearest to the guest are 2 O at 1.26 to 1.38 Å."}, "G": {"r2SCAN_energy_eV": 2.71, "is": "N between the sites. Nearest to the guest are 3 O at 1.36 to 1.50 Å."}}, "hops": [{"hop": 1, "between": ["A", "B"], "largest_moves": "Al by 1.1 Å", "r2SCAN_energies_along_it_eV": [0.0, 0.25, 0.48, 0.34, 0.22]}, {"hop": 2, "between": ["B", "G"], "largest_moves": "N by 2.3 Å", "r2SCAN_energies_along_it_eV": [0.22, 0.77, 1.94, 2.49, 2.88, 3.13, 2.95, 2.77, 2.71], "is_the_highest": true}, {"hop": 3, "between": ["F", "G"], "largest_moves": "O by 0.4 Å", "r2SCAN_energies_along_it_eV": [2.62, 2.64, 2.71, 2.75, 2.71]}, {"hop": 4, "between": ["D", "F"], "largest_moves": "Al by 1.4 Å and N by 0.4 Å", "r2SCAN_energies_along_it_eV": [1.49, 1.64, 2.25, 2.95, 2.74, 2.62]}, {"hop": 5, "between": ["D", "D"], "largest_moves": "N by 0.6 Å and O by 0.5 Å", "r2SCAN_energies_along_it_eV": [1.49, 1.59, 1.65, 1.72, 1.49]}], "a_sequence_of_hops_that_repeats": [1, 2, 3, 4, 5, 5, 4, 3, 2, 1], "at_the_highest_saddle": "Nearest to the guest are 1 O at 1.25 Å, 1 O at 1.48 Å, 1 O at 1.70 Å and 1 Al at 2.05 Å.", "in_HSE06": "Its value is from another path than this one, which comes close in r²SCAN."}, "r2SCAN_as_relaxed_by_sites_in_the_supercell_eV": {"80": 2.83, "270": 3.13, "80, for the larger cell's form and saddle": 2.77}, "structures": {"about": "The cells are the host's r²SCAN ones. The atoms are those within 4.5 Å of the guest, in Å from it, as r²SCAN relaxed them. The saddle needn't lie beside the lowest form.", "space_group": "R-3c (167)", "conventional_cell_ang": [[4.759, 0.0, 0.0], [-2.379, 4.121, 0.0], [0.0, 0.0, 12.995]], "supercell_ang": [[-7.138, -12.364, 0.0], [-7.138, 12.364, 0.0], [0.0, -8.242, -12.995]], "lowest_form": ["N 0.00 0.00 0.00", "O 1.33 0.06 0.49", "O -0.72 1.12 0.49", "O -0.61 -1.18 0.49", "Al 0.00 0.00 -2.04", "O -1.75 0.09 -1.78", "O 0.79 -1.56 -1.78", "O 0.95 1.46 -1.79", "Al 2.37 1.41 -0.44", "Al -2.41 1.35 -0.44", "Al 0.04 -2.76 -0.44", "Al 0.04 2.70 1.35", "Al -2.36 -1.32 1.35", "Al 2.32 -1.38 1.35", "O 0.77 1.51 2.69", "O -1.69 -0.09 2.69", "O 0.92 -1.42 2.69", "Al 0.00 0.00 3.31", "O 1.64 2.84 0.46", "O 1.64 -2.84 0.46", "O -3.28 0.00 0.46", "O -1.44 -2.73 -1.71", "O -1.64 2.61 -1.71", "O 3.08 0.12 -1.71", "Al -0.01 2.83 -2.57", "Al -2.45 -1.42 -2.57", "Al 2.46 -1.41 -2.57", "O 3.07 -0.11 2.62", "O -1.44 2.72 2.62", "O -1.63 -2.60 2.62", "O -0.86 -1.32 -3.80", "O -0.71 1.40 -3.80", "O 1.57 -0.09 -3.80", "Al 2.41 1.43 -3.08", "Al -2.44 1.37 -3.08", "Al 0.04 -2.80 -3.08", "O -0.90 4.06 0.46", "O 3.97 -1.25 0.46", "O -3.07 -2.81 0.46", "O -3.08 2.82 0.46", "O 3.99 1.26 0.46", "O -0.90 -4.08 0.46", "O 3.11 2.66 -1.72", "O 0.74 -4.03 -1.72", "O -3.86 1.37 -1.72", "Al -2.45 1.41 3.46", "Al 2.45 1.41 3.46", "Al 0.00 -2.83 3.46"], "highest_saddle": ["N 0.00 0.00 0.00", "O 1.13 -0.43 0.33", "O -0.37 -0.02 -1.44", "O -1.17 -1.13 0.49", "Al 0.00 1.50 1.40", "O -1.64 1.55 0.50", "Al -2.38 0.04 -0.31", "Al 0.19 -1.57 1.89", "O -0.53 0.07 2.60", "Al 2.75 -0.07 -0.50", "O 1.90 1.21 -1.72", "Al 0.28 -1.50 -2.40", "O 1.05 2.67 0.46", "Al 0.28 1.46 -2.56", "O 0.90 -2.76 0.65", "O 1.96 -1.34 -1.81", "O 1.58 1.32 2.60", "O -0.56 2.82 -1.69", "O -0.57 -2.91 -1.71", "O -2.88 -1.24 -1.67", "O 1.84 -1.52 2.65", "O -2.89 1.22 -1.71", "O 3.28 1.42 0.44", "Al -2.23 2.77 -0.84", "O -0.63 2.63 2.66", "O 3.51 -1.43 0.44", "Al 2.58 2.71 -0.86", "O 0.90 -0.05 -3.74", "Al -2.33 0.03 -3.08", "Al -2.28 -2.88 1.39", "O -0.81 -2.82 2.66", "O -3.93 -0.13 0.49", "Al -2.31 2.76 1.80", "Al 2.58 -2.81 1.31", "O -1.27 -1.39 -3.61", "Al 0.20 -4.06 -0.33", "Al 2.67 -0.07 -3.09", "Al 2.54 2.69 1.79", "Al -2.21 -0.04 3.46", "Al 0.16 4.09 -0.38", "O -2.93 -1.53 2.59", "Al 0.18 1.32 3.99", "O -1.25 1.32 -3.81", "O -1.50 4.00 0.46", "Al 2.55 -0.04 3.47", "O -3.16 1.34 2.64", "Al -2.24 -2.80 -2.51", "O 4.10 -0.07 -1.75"]}, "notes_on_the_results": {"doubts": ["r²SCAN's barrier changed by +0.36 eV from the smaller supercell to the larger, so it may not be converged in the cell's size."]}, "warnings_in_any_run_including_those_set_aside": {"cutoff_below_recommended": "The cutoff of 420 eV is below the recommended 500 eV.", "neb_end_point": "The first end point is at least 1.335 eV higher than another geometry on the same side of the energy maximum, so the barrier from this end point is underestimated.", "lost_moment": "An atom or the cell lost its initial magnetic moment."}, "run_times": ["a first look at one charge, with several r²SCAN relaxations side by side, in our DFT code (81 atoms): 155 s on 16 vCPUs (AMD EPYC).", "a stretch of the search, which is many r²SCAN relaxations and elastic bands, in our DFT code, 3 runs (81 to 271 atoms): 1,806 to 6,427 s each on 16 vCPUs (AMD EPYC).", "r²SCAN single point, in our DFT code, 2 runs (81 atoms): 13 to 18 s each on 16 vCPUs (AMD EPYC).", "r²SCAN single point, at the higher cutoff and on the finer mesh, in our DFT code, 5 runs (271 atoms): 40 to 51 s each on 16 vCPUs (AMD EPYC).", "relaxations in r²SCAN and then in HSE06, in our DFT code (81 atoms): 50 s on 16 vCPUs (AMD EPYC).", "elastic bands in r²SCAN and then in HSE06, with their ends' relaxations, in our DFT code, 4 runs (81 atoms): 180 to 330 s each on 16 vCPUs (AMD EPYC).", "HSE06 single point, in our DFT code (81 atoms): 43 s on 16 vCPUs (AMD EPYC).", "r²SCAN single points that test a closed shell against spin-polarised states, in our DFT code (271 atoms): 149 s on 16 vCPUs (AMD EPYC).", "r²SCAN and HSE06 single points that test a closed shell against spin-polarised states, in our DFT code, 2 runs (81 atoms): 101 to 112 s each on 16 vCPUs (AMD EPYC)."]}